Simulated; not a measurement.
{"formula": "TiAl3", "space_group": "I4/mmm", "property": "dilute substitutional solute", "of": {"solute": "Rh"}, "method": {"name": "r²SCAN supercell, relaxed in a fixed cell and corrected for its strain", "program": "dft", "known_error": "In pure non-magnetic metals, plain r²SCAN missed 22 measured heats of solution by 0.13 eV on average and up to 0.5, 32 changes of volume by 0.6 Å³ and up to 3.8, with transition metals' the worst, and 18 bindings with a vacancy by 0.07 eV and up to 0.2, and all three heats at saturation were 0.3 to 0.7 eV too high; no compound was checked."}, "notes": ["One atom of Rh took the place of one of Ti or Al in a supercell of 80 atoms that repeats every 8.6 Å, and the atoms were relaxed in the fixed cell. Each of seven unlike sites was calculated.", "An element's sites are numbered in the order in which the structure lists them."], "values": {"replaces": "Ti", "site": ["Ti", "4e", 0, 0, 0.3135], "heat_of_solution_from_its_element_eV": -1.71, "chemical_potential_of_the_replaced_atom_for_that_heat_from_its_element_eV": -1.75, "replaces_at_saturation": "Al", "site_at_saturation": ["Al", "4c", 0, 0.5, 0], "heat_of_solution_at_saturation_eV": 0.75, "change_of_volume_Å3_per_solute_atom": -4.9}, "structure": {"cell": {"a": 3.853, "c": 33.607}, "sites": [["Ti", "4e", 0, 0, 0.0583], ["Ti", "4e", 0, 0, 0.3135], ["Al", "4c", 0, 0.5, 0], ["Al", "4d", 0, 0.5, 0.25], ["Al", "4e", 0, 0, 0.1873], ["Al", "4e", 0, 0, 0.4377], ["Al", "8g", 0, 0.5, 0.1236]], "relaxed_in": "r²SCAN", "starting_structure": "a calculated one from the Materials Cloud three-dimensional crystals database, as copied in the data set Massive Atomic Diversity"}, "ground_state": {"method": "r²SCAN", "program": "dft", "energy_above_hull_meV_per_atom": 0, "magnetic_order": "none"}, "notes_on_the_results": {"notes": ["Its heat of solution on Ti2 is −1.71 eV, counted from fcc Rh (space group Fm-3m), so dissolving it gives off heat. That is for the growth of the host that favours the solute most, with a chemical potential, counted from the element at 0 K, of −1.75 eV for Ti, in equilibrium with elemental Al. The heat would be −1.50 eV on Ti1, −1.24 eV on Al1, −0.85 eV on Al5, −0.82 eV on Al4, −0.68 eV on Al2 and 0.20 eV on Al3, in the growth that favours each. So those differences needn't be site preferences. The Rh prefers the site of Ti2 to that of Al1 by 0.81 eV where the host is grown poorest in Ti, and the site of Al1 to that of Ti2 by 0.55 eV where it is poorest in Al. At saturation the heat on Al1 is 0.75 eV, with chemical potentials, counted from the elements at 0 K, of −1.99 eV for Rh and −0.34 eV for Al, in equilibrium with solid RhAl from the Materials Project and solid Ti₈Rh₇Al₁₅ from the Materials Project. The higher the heat at saturation, the less dissolves.", "With the Rh on Ti2, relaxing moves the nearest atoms: 12 Al by 0.01 Å inwards on average. The Rh ends 0.04 Å off the site, and as nearest neighbours has 12 Al at 2.66 to 2.92 Å. By the cell's stress and the host's bulk modulus, each atom of Rh would shrink the crystal by 4.9 Å³, or 31% of a mean atom's volume. The Rh has next to no moment.", "On Ti1 the Rh would change the volume by −3.3 Å³, and has 12 Al at 2.66 to 2.97 Å. On Al1 it would change the volume by −1.5 Å³, and has 8 Al at 2.61 to 2.73 Å and 4 Ti at 2.83 Å. On Al5 it would change the volume by −1.9 Å³, and has 8 Al at 2.64 to 2.79 Å and 4 Ti at 2.91 to 2.94 Å. On Al4 it would change the volume by −1.8 Å³, and has 8 Al at 2.70 to 2.80 Å and 4 Ti at 2.80 Å.", "No site between the atoms was calculated. Each cell was relaxed again after the Rh had been pushed 0.3 Å off its place, so that no symmetry could hold it. That gained no more than 0.02 eV. A lower form may still have been missed. Zero-point motion and the entropy of vibrations are left out."]}, "run_times": {"this_property": ["Choice of a supercell: 3 s on 16 vCPUs (AMD EPYC).", "r²SCAN single point, 17 runs: from 40 s (16 atoms, 700 k-points) to 4.7 min (80 atoms, 140 k-points) on 16 vCPUs (AMD EPYC), summing to 41 min.", "r²SCAN relaxation in a fixed cell, 21 runs (80 atoms, 18 k-points): from 37 s (4 steps) to 2.2 min (6 steps) on 16 vCPUs, summing to 26 min.", "Together these used 18 vCPU-hours.", "Its runs, timed or not, include those on the perfect crystal, but not any shared ones behind its elements' energies and its competing phases."]}}